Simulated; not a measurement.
{"formula": "LiTl3Sb2S6", "space_group": "C2/m", "property": "relaxed structure and formation energy", "method": {"name": "r²SCAN", "program": "our DFT code", "known_error": "On compounds other than oxides and halides in our tests, it missed measured formation enthalpies by 0.06 eV per atom and volumes by 1.6% on average. Its competing phases and elements may have used any of our builds. Put on one zero, their energies agreed within 0.13 meV per atom in nine of ten, but about one magnetic run in fifty ended in another state."}, "notes": ["A learned potential took the relaxation's first steps, and DFT finished it. No distortion of lower symmetry was looked for, except any that an order of spins or orbitals brings, so the crystal may be unstable against one.", "The values with spin–orbit coupling rest on a further run, with no atom moved. All the others leave it out. In our tests on six compounds, our DFT code and VASP differed by 0.01 eV per atom on average in the coupling's effect on the formation energy.", "The hull is built from a list of measured and predicted phases of these elements, in the same method. Most of those were relaxed by a learned potential and then loosely by DFT, which in a few left the potential's cell as it was.", "Without spin–orbit coupling, which lowers free atoms of Tl, Pb, Bi and Po, the cohesive energy is too high.", "The states at the Fermi level are averaged over about 0.1 eV.", "A label such as Tl1 counts that element's sites, in the structure's order.", "The formation energy is relative to bcc Li, hcp Tl, rhombohedral Sb and orthorhombic S₈.", "Our list of phases has no other structure of this formula, so none was compared."], "values": {"formation_energy_eV_per_atom": -0.468, "energy_above_hull_meV_per_atom": 70, "cohesive_energy_eV_per_atom": 3.02, "band_gap_eV": 0.0, "states_at_fermi_level_per_eV_per_atom": 0.43, "unenhanced_sommerfeld_coefficient_mJ_per_K2_per_mol_of_atoms": 1.02, "density_g_per_cm3": 6.13, "volume_Å3_per_atom": 23.85, "magnetic_order": "none", "formation_energy_with_spin_orbit_eV_per_atom": -0.43, "band_gap_with_spin_orbit_eV": 0.0, "states_at_fermi_level_with_spin_orbit_per_eV_per_atom": 0.43, "dimensions_of_bonding": 3, "is_polar": false, "nearest_neighbours_Å": {"Sb–S": 2.61, "Li–S": 2.62, "Tl–S": 3.09}, "neighbours": {"Li": "6 S (2 at 2.62 and 4 at 2.80 Å) [LiS₆ octahedron, angles 86 to 94°]", "Tl1": "6 S (4 at 3.12 and 2 at 3.16 Å) [TlS₆ octahedron, angles 75 to 105°]", "Tl2": "6 S (2 at 3.09, 2 at 3.11 and 2 at 3.19 Å) and 3 Tl (1 at 3.70 and 2 at 3.81 Å) [TlS₆ octahedron, angles 75 to 109°]", "Sb": "6 S (2 at 2.61, 2 at 2.65 and 2 at 2.72 Å) [SbS₆ octahedron, angles 84 to 93°]", "S1": "2 Sb at 2.61 Å, 1 Li at 2.62 Å and 3 Tl (1 at 3.16 and 2 at 3.19 Å)", "S2": "2 Sb at 2.65 and 2.72 Å, 1 Li at 2.80 Å and 3 Tl (1 at 3.09, 1 at 3.11 and 1 at 3.12 Å)"}, "shortest_distances_of_other_pairs_Å": {"Li–Sb": 3.85, "Sb–Sb": 3.87}, "lowest_mixture_of_other_formulas": [{"formula": "Tl3SbS4", "space_group": "P-1", "share_of_atoms": 0.444, "formation_energy_eV_per_atom": -0.396, "structure_is_from": "the Materials Project"}, {"formula": "TlSbS2", "space_group": "P-1", "share_of_atoms": 0.333, "formation_energy_eV_per_atom": -0.42}, {"formula": "Li3SbS4", "space_group": "Pmn2_1", "share_of_atoms": 0.222, "formation_energy_eV_per_atom": -0.995, "structure_is_from": "the Materials Project"}], "energy_above_that_mixture_meV_per_atom": 70}, "structure": {"cell": {"a": 6.661, "b": 11.695, "c": 7.647, "beta": 106.12}, "sites": [["Li", "2a", 0, 0, 0], ["Tl", "2d", 0, 0.5, 0.5], ["Tl", "4h", 0, 0.1582, 0.5], ["Sb", "4g", 0, 0.3341, 0], ["S", "4i", 0.2771, 0, 0.8154], ["S", "8j", 0.2445, 0.1718, 0.2111]], "relaxed_in": "r²SCAN", "before_relaxation": {"source": "a calculated one from the Alexandria database", "space_group": "C2/m", "cell": {"a": 6.822, "b": 11.868, "c": 7.489, "beta": 107.04}, "sites": [["Li", "2a", 0, 0, 0], ["Tl", "2d", 0, 0.5, 0.5], ["Tl", "4h", 0, 0.1598, 0.5], ["Sb", "4g", 0, 0.334, 0], ["S", "4i", 0.2724, 0, 0.8065], ["S", "8j", 0.2422, 0.1702, 0.2129]]}}, "notes_on_the_results": {"notes": ["Through its 6 S, Li shares edges with 6 Tl and 6 Sb, and corners with 6 Tl. Through its 6 S, each Tl shares edges with 2 Li, 6 Tl and 4 Sb, and corners with 2 Li and 4 Sb. Through its 6 S, Sb shares edges with 3 Li, 6 Tl and 3 Sb, and corners with 6 Tl.", "No moments survive from a start with parallel spins."]}, "run_times": {"relaxation_and_ground_state": ["The learned potential PET-MAD, first guess at the structure, which DFT may not use (12 atoms): 14 s on 4 vCPUs (AMD EPYC).", "Our DFT code, r²SCAN single point, 2 runs (12 atoms): 17 s (108 k-points, light settings) and 21 s (40 k-points, spin-polarised) on 4 vCPUs (Intel Xeon).", "Our DFT code, r²SCAN single point (12 atoms, 108 k-points, spin-polarised, light settings): 10 s on 16 vCPUs (Intel Xeon).", "Our DFT code, r²SCAN relaxation, 2 runs (12 atoms): 16 s (180 k-points, 8 steps) and 40 s (360 k-points, 5 steps) on 16 vCPUs (Intel Xeon).", "Our DFT code, r²SCAN single point with band energies (12 atoms, 180 k-points, bands at 227 k-points): 15 s on 16 vCPUs (Intel Xeon).", "Our DFT code, r²SCAN single point with density of states (12 atoms, 80 k-points, 640-point k-mesh for the density of states): 14 s on 16 vCPUs (Intel Xeon).", "Our DFT code, r²SCAN+SOC single point with density of states (12 atoms, 80 k-points, 640-point k-mesh for the density of states): 60 s on 16 vCPUs (Intel Xeon).", "Together these used 45 vCPU-minutes."]}}